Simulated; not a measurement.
{"formula": "Ti4Co3", "space_group": "R-3", "property": "magnetic moments under pressure", "method": {"name": "r²SCAN, from cells of slightly less and more volume with the shape and atoms relaxed, at 0 K", "program": "dft", "known_error": "In our tests of r²SCAN on three strongly magnetic metals, the net moment's fall with pressure was within 12% of the measured one in two of them, but three times too small in YFe₂, and in 29 crystals whose d ln m/d ln V was 1 or more, another meta-GGA found no magnetic order in half, and typically differed by a factor of two in the rest."}, "notes": ["The remaining notes are on the crystal's structure and ground state.", "r²SCAN puts the magnetic metals Cr, Fe and Co too low in energy beside many of their compounds, so one that has been made can seem unstable, most of all where that element is among its competing phases.", "r²SCAN can give a metal moments that are too large, or that the real one lacks, and can choose the wrong order."], "structure": {"cell": {"a": 11.321, "c": 5.245}, "sites": [["Ti", "3a", 0, 0, 0], ["Ti", "3b", 0, 0, 0.5], ["Ti", "18f", 0.0491, 0.244, 0.1694], ["Co", "18f", 0.0483, 0.2381, 0.6712]], "relaxed_in": "r²SCAN", "starting_structure": "a calculated one from the Alexandria database"}, "values": {"log_moment_slope_with_log_volume": 2.22, "hydrostatic_bulk_modulus_GPa": 137}, "ground_state": {"method": "r²SCAN", "program": "dft", "energy_above_hull_meV_per_atom": 61, "magnetic_order": "ferrimagnetic"}, "notes_on_the_results": {"notes": ["With 2% less and more volume (steps of 0.02 in ln V), and the shape and atoms relaxed, in the same magnetic order, the pressure changes by +2.84 and −2.64 GPa, which is a bulk modulus of 137 GPa. Each 1% of volume changes a by 0.33% and c by 0.35%.", "The integral of the spin density's size, which is 1.07 μB per atom, changes by −4.53% when squeezed and by +4.33% when stretched, so d ln m/d ln V is 2.22. The net moment changes by +0.024 and −0.021 μB per formula unit."]}, "run_times": {"this_property": ["r²SCAN relaxation in a fixed cell, 5 runs (14 atoms, 490 k-points, spin-polarised): from 40 s (1 step) to 81 s (3 steps) on 16 vCPUs (Intel Xeon), summing to 5.4 min."]}}